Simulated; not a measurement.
{"formula": "C16H14F3NO3", "space_group": "P-1", "property": "effective masses", "method": {"name": "r²SCAN+rVV10 without spin–orbit coupling or phonons, as the bare bands' conductivity masses, averaged over each edge's carriers at 300 K", "program": "The DFT code and BoltzTraP2 26.3.1"}, "notes": ["A carrier's mass is the harmonic mean over directions.", "The distance to the next band is the least at one k-point, among the states within 0.1 eV of the edge.", "A density-of-states mass gives the effective density of states at 300 K, and can lie under the conductivity mass where a band isn't parabolic.", "Values are capped at 50 mₑ. A heavier mass is only rough, and the interpolation's noise can make it far too light.", "Coordinates of k are in the reciprocal axes of the conventional cell.", "The remaining notes are on the crystal's structure and ground state.", "In a crystal of molecules, the gap in r²SCAN+rVV10 was typically 35 to 45% narrower than by G₀W₀ in our tests."], "caution": "Some of these results are doubtful; see the notes after them.", "values": {"electron_mass_mₑ": 3.9, "electron_masses_by_direction_mₑ": {"along a": 1.3, "at 10° from c": "over 50", "normal to the ac plane": "over 50"}, "electron_density_of_states_mass_mₑ": 5.2, "effective_density_of_conduction_states_at_300_K_per_cm3": 3e+20, "conduction_bottom_at": "zone-boundary point k = (0.5, 0.5, −0.5)", "distance_to_the_next_conduction_band_eV": 0.3, "hole_mass_mₑ": 45, "hole_masses_by_direction_mₑ": {"at 3° from [110]": 27, "at 22° from a": 35, "normal to the ab plane": "over 50"}, "hole_density_of_states_mass_mₑ": 16, "effective_density_of_valence_states_at_300_K_per_cm3": 1.6e+21, "valence_top_at": "near k = (0.1, −0.17, 0.5)", "distance_to_the_next_valence_band_eV": 0.0}, "structure": {"cell": {"a": 5.372, "b": 10.62, "c": 13.044, "alpha": 110.55, "beta": 100.18, "gamma": 92.35}, "sites": [["C", "2i", -0.0123, 0.2024, 0.3336], ["C", "2i", 0.0058, 0.6501, 0.2683], ["C", "2i", 0.0065, 0.1835, 0.4325], ["C", "2i", 0.0171, 0.2735, 0.8867], ["C", "2i", 0.1009, 0.2736, 0.7919], ["C", "2i", 0.1101, 0.7612, 0.4683], ["C", "2i", 0.1571, 0.1189, 0.2747], ["C", "2i", 0.1766, 0.6486, 0.0814], ["C", "2i", 0.1955, 0.5683, 0.2331], ["C", "2i", 0.2237, 0.5323, 0.4111], ["C", "2i", 0.2681, 0.0538, 0.3409], ["C", "2i", 0.2801, 0.5687, 0.1384], ["C", "2i", 0.3049, 0.7525, 0.9625], ["C", "2i", 0.3058, 0.4858, 0.2994], ["C", "2i", 0.3322, 0.6779, 0.4857], ["C", "2i", 0.4619, 0.9578, 0.3289], ["H", "2i", 0.1001, 0.2131, 0.9325], ["H", "2i", 0.1298, 0.7306, 0.6934], ["H", "2i", 0.165, 0.844, 0.4426], ["H", "2i", 0.1948, 0.1086, 0.1938], ["H", "2i", 0.2499, 0.2134, 0.7634], ["H", "2i", 0.2378, 0.3787, 0.2533], ["H", "2i", 0.2533, 0.4606, 0.4535], ["H", "2i", 0.3881, 0.6892, 0.5732], ["H", "2i", 0.3772, 0.8528, 0.3014], ["H", "2i", 0.4313, 0.5098, 0.11], ["H", "2i", 0.4029, 0.0206, 0.5924], ["H", "2i", 0.4333, 0.0334, 0.7329], ["H", "2i", 0.4985, 0.7094, 0.4597], ["H", "2i", 0.5132, 0.4959, 0.3117], ["O", "2i", 0.0497, 0.462, 0.6112], ["O", "2i", 0.1755, 0.0912, 0.4371], ["O", "2i", 0.2776, 0.6411, 0.9873], ["N", "2i", 0.0771, 0.3374, 0.6298], ["F", "2i", 0.0826, 0.7865, 0.9191], ["F", "2i", 0.4179, 0.862, 0.0513], ["F", "2i", 0.4492, 0.7279, 0.8858]], "relaxed_in": "r²SCAN+rVV10", "starting_structure": "a measured one from the Crystallography Open Database"}, "ground_state": {"method": "r²SCAN+rVV10", "program": "dft", "energy_above_hull_meV_per_atom": 324, "magnetic_order": "none"}, "notes_on_the_results": {"notes": ["Electrons, whose edge lies at the zone-boundary point k = (0.5, 0.5, −0.5): 1.34 mₑ along a, 64 at 10° from c and 280 normal to the ac plane, with a harmonic mean of 3.92. Their density-of-states mass, with all bands and valleys, is 5.19 mₑ. At the edge's own wavevector, the next band lies 0.36 eV higher. Among the states within 0.1 eV of the edge, that vertical distance falls to about 0.30 eV.", "Holes, whose edge lies at a point near k = (0.1, −0.17, 0.5): 26.9 mₑ at 3° from [110], 34.7 at 22° from a and 860 normal to the ab plane, with a harmonic mean of 44.7. Their density-of-states mass, with all bands and valleys, is 16.0 mₑ. At the edge's own wavevector, the next band lies 0.06 eV lower. Among the states within 0.1 eV of the edge, that vertical distance falls to zero.", "A check of the slopes at some points suggests that the interpolation makes the holes about 8% too heavy.", "The remaining notes are on the crystal's structure and ground state.", "Its volume ends 5% smaller than in the measured structure from which it began. The calculation leaves out thermal and zero-point expansion."], "on_the_method": {"known_error": "We have no test on crystals of molecules or on bands as narrow as its electrons' and holes', whose masses depend strongly on the functional, and whose real carriers often hop as small polarons."}}, "run_times": {"this_property": ["r²SCAN+rVV10 single point with band energies, 6 runs (74 atoms, 16 k-points): from 16 s (bands at 1 k-point) to 1.8 min (bands at 320 k-points) on 16 vCPUs, summing to 5.5 min.", "BoltzTraP2, band interpolation and Boltzmann transport (74 atoms, 7 bands, 441 irreducible k-points): 4 s on 4 vCPUs (Intel Xeon).", "Together these used 89 vCPU-minutes."]}}